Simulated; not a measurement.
{"formula": "V4GaAl", "space_group": "P4/mmm", "property": "plasma frequency and Fermi velocity", "method": {"name": "r²SCAN", "program": "The DFT code and BoltzTraP2 26.3.1", "known_error": "In our tests on 28 metals, its plasma frequencies missed the measured ones by 13% in the median and were mostly too high, most of all in the magnets Fe and FeSn, at 1.7 and 2.6 times the measured."}, "notes": ["BoltzTraP2 interpolated the bands from 234 irreducible k-points. The sums over the Fermi surface are at 300 K, without spin–orbit coupling. The plasma frequency is Drude's, unscreened. All electrons are taken to have one mean free path λ, which isn't calculated. Correlations that make electrons heavier are left out.", "These are the figures of the magnetic order that is given, and can change much with that order."], "caution": "The crystal's structure or ground state is in some doubt; see the notes after the results.", "structure": {"cell": {"a": 3.138, "c": 8.552}, "sites": [["V", "2g", 0, 0, 0.319], ["V", "2h", 0.5, 0.5, 0.175], ["Ga", "1a", 0, 0, 0], ["Al", "1d", 0.5, 0.5, 0.5]], "relaxed_in": "r²SCAN", "starting_structure": "a calculated one from the Open Quantum Materials Database"}, "values": {"plasma_frequency_eV": 3.16, "rms_fermi_velocity_1e5_m_per_s": 2.25, "resistivity_times_mean_free_path_1e-16_ohm_m2": 11.5, "lowest_plasma_frequency_eV": 1.13, "highest_plasma_frequency_eV": 3.79, "resistivity_times_mean_free_path_along_best_axis_1e-16_ohm_m2": 8.06, "resistivity_times_mean_free_path_along_worst_axis_1e-16_ohm_m2": 78.3}, "ground_state": {"method": "r²SCAN", "program": "dft", "energy_above_hull_meV_per_atom": 65, "magnetic_order": "antiferromagnetic"}, "notes_on_the_results": {"notes": ["The plasma frequency is 3.79 eV in the ab plane and 1.13 along c, with a root mean square of 3.16. On their own k-mesh, these sums have 1.06 states per eV and atom at the Fermi level.", "The resistivity times λ is 8.06 × 10⁻¹⁶ Ω m² in the ab plane and 78.3 along c, with a harmonic mean of 11.5.", "The remaining notes are on the crystal's structure and ground state.", "DFT often gives a metal weak moments that the real one lacks, so this one's may not be real."]}, "run_times": {"this_property": ["r²SCAN single point with band energies (6 atoms, 968 k-points, bands at 98 k-points, spin-polarised): 36 s on 4 vCPUs (AMD EPYC).", "r²SCAN single point with band energies, 2 runs (6 atoms, 968 k-points, spin-polarised): 16 s (bands at 234 k-points) and 18 s (bands at 320 k-points) on 16 vCPUs (AMD EPYC).", "BoltzTraP2, band interpolation and Boltzmann transport, 2 runs (6 atoms, 12 bands): 7 s (234 irreducible k-points) and 8 s (98 irreducible k-points) on 4 vCPUs (AMD EPYC).", "Together these used 12 vCPU-minutes."]}}